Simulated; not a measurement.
{"series": "Permittivity and gap: rutile TiO₂ with 4 In for Ti in 8 formula units, made neutral, in the lowest arrangement found, stress-free", "what_changes": "what makes it neutral", "about": "These values are gathered from the members' own records, and the series may have further members that aren't given here. A pair of members is compared in the methods that have both. The methods disagree on it if two put it in opposite orders, each by more than any stated margin, and it's otherwise too close to tell if one is within that margin. Signs are counted likewise. A percentage is null where the mean size is within the margin. Agreement between methods doesn't show that they're right.", "quantities": [{"quantity": "1000 over the mean static permittivity", "methods_and_checks": ["DFT in VASP at 0 K, in small ordered cells, from structures that the learned potential PET-MAD proposed. Each functional has its own relaxations. A ferroelectric cell's permittivity is that of one frozen domain. So a dopant or strain that makes it more polar can lower it here, and yet raise it at room temperature, by bringing the Curie point nearer. No such permittivity has a check against measurements. Of the checks against measurements that bear on such cells, r²SCAN+rVV10 passed 1 and missed 3, as the members' records say. It missed the check of changes with doping and alloying. A doped cell is one arrangement in one shape of cell, either of which can decide the sign of a change. Undoped rutile TiO₂ is much too soft here. Its permittivity in r²SCAN+rVV10 is about 270 along a and 440 along c, against a measured 90 and 167 at room temperature, and 115 and 251 at 4 K (Samara and Peercy). So it probably turns polar too readily with strain or dopants. In PBEsol even the stress-free crystal distorts, by its vibration at (½, ½, ¼), which the real one doesn't."], "members": [{"member": "2 O vacancies", "note": "As the cell repeats, its added In atoms form an endless network of sites under 4.7 Å apart. Its own record lists a doubt.", "r²SCAN+rVV10": 53.9, "PBEsol": 51.2, "LDA": 54.9}, {"member": "4 Sb for Ti", "note": "As the cell repeats, its added In and Sb atoms form an endless network of sites under 4.7 Å apart. Its own record lists a doubt.", "r²SCAN+rVV10": 80.1, "PBEsol": 74.1, "LDA": 77.7}, {"member": "4 Ta for Ti", "note": "As the cell repeats, its added In and Ta atoms form an endless network of sites under 4.7 Å apart.", "r²SCAN+rVV10": 35.6, "PBEsol": 33.8, "LDA": 36.4}], "agreement": {"margin": 0.7, "all methods": {"on_each_member's_sign": {"agree": 3, "disagree": 0}, "on_each_pair's_order": {"agree": 3, "disagree": 0}}, "PBEsol against r²SCAN+rVV10": {"on_each_member's_sign": {"agree": 3, "disagree": 0}, "on_each_pair's_order": {"agree": 3, "disagree": 0}, "mean_difference": -3.5, "mean_absolute_difference_as_percent_of_the_mean_size": 6.2, "mean_absolute_difference_in_changes_between_members_as_percent_of_their_mean_size": 9.4}, "LDA against r²SCAN+rVV10": {"on_each_member's_sign": {"agree": 3, "disagree": 0}, "on_each_pair's_order": {"agree": 3, "disagree": 0}, "mean_difference": -0.2, "mean_absolute_difference_as_percent_of_the_mean_size": 2.5, "mean_absolute_difference_in_changes_between_members_as_percent_of_their_mean_size": 7.6}}}, {"quantity": "the permittivity between fields of ±1 MV/cm along the most polarisable axis", "methods_and_checks": ["DFT in VASP at 0 K, in small ordered cells, from structures that the learned potential PET-MAD proposed. Each functional has its own relaxations. Of the checks against measurements that bear on such cells, r²SCAN+rVV10 passed none and missed 1, as the members' records say. A doped cell is one arrangement in one shape of cell, either of which can decide the sign of a change."], "members": [{"member": "2 O vacancies", "note": "As the cell repeats, its added In atoms form an endless network of sites under 4.7 Å apart. Its own record lists a doubt.", "r²SCAN+rVV10": 25.6, "PBEsol": 27.0, "LDA": 24.2}, {"member": "4 Sb for Ti", "note": "As the cell repeats, its added In and Sb atoms form an endless network of sites under 4.7 Å apart. Its own record lists a doubt.", "r²SCAN+rVV10": 13.7, "PBEsol": 15.0, "LDA": 14.3}, {"member": "4 Ta for Ti", "note": "As the cell repeats, its added In and Ta atoms form an endless network of sites under 4.7 Å apart.", "r²SCAN+rVV10": 31.9, "PBEsol": 33.5, "LDA": 30.8}], "agreement": {"margin": 0.9, "all methods": {"on_each_member's_sign": {"agree": 3, "disagree": 0}, "on_each_pair's_order": {"agree": 3, "disagree": 0}}, "PBEsol against r²SCAN+rVV10": {"on_each_member's_sign": {"agree": 3, "disagree": 0}, "on_each_pair's_order": {"agree": 3, "disagree": 0}, "mean_difference": 1.43, "mean_absolute_difference_as_percent_of_the_mean_size": 6.0, "mean_absolute_difference_in_changes_between_members_as_percent_of_their_mean_size": 1.6}, "LDA against r²SCAN+rVV10": {"on_each_member's_sign": {"agree": 3, "disagree": 0}, "on_each_pair's_order": {"agree": 3, "disagree": 0}, "mean_difference": -0.633, "mean_absolute_difference_as_percent_of_the_mean_size": 4.4, "mean_absolute_difference_in_changes_between_members_as_percent_of_their_mean_size": 11.0}}}, {"quantity": "the gap, in eV", "methods_and_checks": ["DFT in VASP at 0 K, in small ordered cells, from structures that the learned potential PET-MAD proposed. Each functional has its own relaxations, but for the hybrids and any G₀W₀, which are on the r²SCAN+rVV10 structures. Of the checks against measurements that bear on such cells, HSE06 passed 1 and missed none, as the members' records say. A doped cell is one arrangement in one shape of cell, either of which can decide the sign of a change."], "members": [{"member": "2 O vacancies", "note": "As the cell repeats, its added In atoms form an endless network of sites under 4.7 Å apart. Its own record lists a doubt.", "r²SCAN+rVV10": 3.17, "PBEsol": 2.69, "LDA": 2.65, "HSE06": 4.48, "dielectric-dependent hybrid": 4.77}, {"member": "4 Sb for Ti", "note": "As the cell repeats, its added In and Sb atoms form an endless network of sites under 4.7 Å apart. Its own record lists a doubt.", "r²SCAN+rVV10": 1.47, "PBEsol": 0.64, "LDA": 0.9, "HSE06": 2.61, "dielectric-dependent hybrid": 2.94}, {"member": "4 Ta for Ti", "note": "As the cell repeats, its added In and Ta atoms form an endless network of sites under 4.7 Å apart.", "r²SCAN+rVV10": 3.12, "PBEsol": 2.51, "LDA": 2.51, "HSE06": 4.23, "dielectric-dependent hybrid": 4.41}], "agreement": {"margin": 0.02, "all methods": {"on_each_member's_sign": {"agree": 3, "disagree": 0}, "on_each_pair's_order": {"agree": 3, "disagree": 0}}, "PBEsol against r²SCAN+rVV10": {"on_each_member's_sign": {"agree": 3, "disagree": 0}, "on_each_pair's_order": {"agree": 3, "disagree": 0}, "mean_difference": -0.64, "mean_absolute_difference_as_percent_of_the_mean_size": 24.7, "mean_absolute_difference_in_changes_between_members_as_percent_of_their_mean_size": 20.6}, "LDA against r²SCAN+rVV10": {"on_each_member's_sign": {"agree": 3, "disagree": 0}, "on_each_pair's_order": {"agree": 3, "disagree": 0}, "mean_difference": -0.567, "mean_absolute_difference_as_percent_of_the_mean_size": 21.9, "mean_absolute_difference_in_changes_between_members_as_percent_of_their_mean_size": 5.3}, "HSE06 against r²SCAN+rVV10": {"on_each_member's_sign": {"agree": 3, "disagree": 0}, "on_each_pair's_order": {"agree": 3, "disagree": 0}, "mean_difference": 1.19, "mean_absolute_difference_as_percent_of_the_mean_size": 45.9, "mean_absolute_difference_in_changes_between_members_as_percent_of_their_mean_size": 11.8}, "dielectric-dependent hybrid against r²SCAN+rVV10": {"on_each_member's_sign": {"agree": 3, "disagree": 0}, "on_each_pair's_order": {"agree": 3, "disagree": 0}, "mean_difference": 1.45, "mean_absolute_difference_as_percent_of_the_mean_size": 56.2, "mean_absolute_difference_in_changes_between_members_as_percent_of_their_mean_size": 18.2}}}]}